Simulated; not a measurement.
{"formula": "LaV2Al20", "space_group": "Fd-3m", "property": "relaxed structure and ground state", "method": {"name": "vdW-DF-cx", "program": "VASP 6.6.1", "in_general": "The crystal is relaxed with density functional theory in VASP, a plane-wave PAW code, using vdW-DF-cx, a nonlocal van der Waals functional, with spin. DFT starts from a learned potential's guess (PET-MAD or PET-OMat) where that lies near the starting structure, and from the starting structure too where the guess goes far. A few collinear magnetic orders are tried wherever a moment survives, and the relaxation keeps the starting symmetry unless such an order lowers it. All this is at 0 K, for perfectly ordered crystals, without zero-point energy, spin–orbit coupling or a Hubbard U. VASP gives the energies, forces and stresses, and our own optimiser moves the atoms and the cell, with the stress corrected for the finite cutoff."}, "structure": {"origin_choice": 2, "cell": {"a": 14.537}, "sites": [["La", "8a", 0.125, 0.125, 0.125], ["V", "16d", 0.5, 0.5, 0.5], ["Al", "16c", 0, 0, 0], ["Al", "48f", 0.4871, 0.125, 0.125], ["Al", "96g", 0.0586, 0.0586, 0.3262]], "relaxed_in": "vdW-DF-cx", "starting_structure": "a measured one from the Crystallography Open Database", "before_relaxation": {"space_group": "Fd-3m", "origin_choice": 2, "cell": {"a": 14.623}, "sites": [["La", "8a", 0.125, 0.125, 0.125], ["V", "16d", 0.5, 0.5, 0.5], ["Al", "16c", 0, 0, 0], ["Al", "48f", 0.4871, 0.125, 0.125], ["Al", "96g", 0.0586, 0.0586, 0.3264]]}}, "values": {"volume_Å3_per_atom": 16.7, "density_g_per_cm3": 3.37, "formation_energy_eV_per_atom": -0.219, "band_gap_eV": 0.0, "magnetic_order": "none"}, "measured": ["Measured at 293 K: a = 14.623 Å (Kangas et al., Journal of Solid State Chemistry, 2012; COD 1562867). The relaxed volume is 1.8% smaller. In the measured cell, the relaxed fractional coordinates put every atom within 0.01 Å of its measured place."], "notes_on_the_results": {"notes": ["Relaxed LaV₂Al₂₀: space group Fd-3m, 46 atoms in the primitive cell, 16.70 Å³ per atom, 3.37 g/cm³", "Neighbours: La has 16 Al (4 at 3.15 and 12 at 3.23 Å). V has 12 Al (6 at 2.58 and 6 at 2.80 Å) [icosahedron]. Al1 has 12 Al at 3.11 Å and 2 La at 3.15 Å. Al2 has 2 V at 2.58 Å and 10 Al (2 at 2.71, 4 at 2.83 and 4 at 2.84 Å). Al3 has 10 Al at 2.71 to 3.11 Å, 1 V at 2.80 Å and 1 La at 3.23 Å.", "Formation energy: −0.219 eV per atom, from double hcp La (space group P6_3/mmc), bcc V (space group Im-3m) and fcc Al (space group Fm-3m).", "Magnetism: no moments survive from a start with parallel spins.", "Band gap (vdW-DF-cx): none, so it is a metal. The density of states at the Fermi level, averaged over about 0.1 eV, is 0.33 per eV per atom."]}, "run_times": {"this_calculation": ["The learned potential PET-OMat, first guess at the structure, which DFT may not use (46 atoms): 14 s on 4 vCPUs (AMD EPYC).", "VASP, vdW-DF-cx single point, 2 runs (46 atoms): 1.9 min (2×2×2 k-mesh, spin-polarised, light settings) and 2.7 min (4×4×4 k-mesh) on 32 vCPUs (AMD EPYC).", "The learned potential PET-OMat, finite-difference Hessian to precondition DFT's relaxation, 2 runs (46 atoms): 10 to 13 s each on 4 vCPUs (AMD EPYC).", "VASP, vdW-DF-cx relaxation, 2 runs (46 atoms, 3 steps): 5.5 min (3×3×3 k-mesh) and 10 min (4×4×4 k-mesh) on 32 vCPUs (AMD EPYC).", "VASP, vdW-DF-cx single point with band energies (46 atoms, 4×4×4 k-mesh, bands at 22 k-points): 12 min on 32 vCPUs (AMD EPYC).", "Together these used 17 vCPU-hours."]}}